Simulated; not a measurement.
{"material": "amorphous Ge₄₇Se₂₈Te₂₅", "nominal_atomic_percent": {"Ge": 47.0, "Se": 28.0, "Te": 25.0}, "how_its_cells_were_made": "A learned potential (a NEP) cooled 6 melts of about 100 atoms (starting temperature 1200 K) at 0.7 K/ps, under 0.3 GPa, and another, PET-MAD, annealed them. VASP, in r²SCAN+rVV10 without spin, then relaxed each glass's atoms and volume at 0 K. The melts were cooled under a load, which was chosen to bring six trial glasses near their measured densities. So fast a quench leaves more disorder than a real glass has, and the composition may really crystallise or unmix.", "cell": "Number 2 of 6. One cell's values scatter about the glass's.", "atoms_in_the_cell": {"Ge": 47, "Se": 28, "Te": 25}, "structure": {"method": "A learned potential's quench, last relaxed in r²SCAN+rVV10 by our DFT code.", "cubic_cell_side_angstrom": 14.156, "positions_angstrom": {"Ge": [[2.26, 1.35, 5.06], [9.77, 8.86, 13.54], [2.6, 0.71, 8.4], [11.1, 9.16, 10.02], [1.3, 10.46, 12.61], [7.66, 2.34, 11.21], [8.33, 0.38, 13.9], [10.33, 13.1, 3.03], [11.61, 5.24, 13.93], [6.05, 5.59, 3.85], [10.75, 0.11, 6.24], [1.12, 7.63, 6.99], [12.76, 6.16, 1.75], [10.79, 10.63, 7.87], [8.72, 7.91, 3.56], [0.87, 9.95, 5.94], [3.19, 12.56, 8.98], [12.42, 13.38, 13.99], [2.76, 5.19, 9.42], [4.75, 2.03, 7.73], [3.81, 8.1, 10.91], [7.73, 12.74, 8.92], [3.28, 11.79, 4.17], [7.41, 8.73, 9.88], [4.6, 0.64, 12.41], [9.13, 10.25, 4.64], [8.09, 7.64, 7.23], [2.51, 5.4, 4.61], [3.83, 8.42, 3.51], [1.21, 11.12, 1.46], [3.92, 3.68, 1.06], [7.63, 2.73, 1.3], [12.41, 3.83, 10.33], [1.19, 1.77, 10.16], [0.98, 6.75, 0.91], [12.07, 9.95, 13.79], [12.46, 8.16, 4.63], [1.48, 9.32, 10.23], [5.19, 0.18, 2.33], [8.74, 2.13, 8.07], [11.53, 2.58, 2.34], [1.32, 1.65, 2.77], [5.17, 11.11, 11.71], [9.81, 4.0, 5.31], [6.58, 5.32, 8.9], [7.17, 6.35, 0.13], [13.98, 2.32, 13.17]], "Se": [[6.09, 7.15, 11.24], [2.59, 6.12, 11.59], [1.03, 12.3, 3.71], [9.48, 7.35, 9.39], [12.4, 4.48, 3.47], [8.15, 12.03, 3.42], [3.12, 12.56, 11.39], [8.51, 4.28, 10.2], [0.84, 0.45, 6.74], [0.3, 5.78, 5.68], [5.51, 2.66, 2.77], [6.48, 7.91, 4.72], [11.38, 8.03, 2.34], [2.14, 2.51, 12.16], [13.03, 1.37, 10.89], [13.17, 0.85, 2.71], [3.34, 9.98, 5.74], [10.81, 2.98, 0.07], [4.62, 3.67, 9.67], [12.77, 11.38, 1.46], [10.05, 6.57, 12.67], [9.39, 0.8, 11.72], [8.44, 10.25, 7.09], [13.51, 4.77, 12.44], [11.05, 2.54, 7.12], [1.73, 4.02, 2.46], [10.01, 12.86, 0.49], [3.36, 3.32, 5.78]], "Te": [[10.32, 6.78, 5.86], [7.64, 8.95, 0.9], [4.43, 13.98, 5.08], [13.85, 7.59, 9.23], [8.92, 10.35, 11.51], [8.41, 5.23, 2.39], [2.78, 0.33, 1.04], [0.55, 3.87, 8.67], [0.93, 11.25, 8.47], [6.04, 3.15, 13.07], [5.35, 11.41, 8.17], [11.72, 10.82, 5.29], [6.14, 12.85, 13.64], [7.99, 14.06, 6.53], [3.61, 6.83, 7.6], [13.89, 8.21, 13.12], [4.68, 6.34, 1.42], [3.72, 9.31, 13.3], [9.4, 1.53, 3.46], [4.58, 10.77, 2.2], [7.28, 3.84, 6.45], [12.44, 11.66, 11.84], [6.07, 0.62, 9.91], [11.15, 13.08, 8.68], [1.07, 8.69, 2.76]]}}, "density": {"method": "The volume that VASP's r²SCAN+rVV10 gave after the learned potential's quench.", "known_error": "It was about 4% under the measured density in 32 chalcogenide glasses and films.", "g_per_cm3": 5.16}, "thermal_conductivity": {"method": "Calculated by the harmonic theory of Allen and Feldman, in r²SCAN+rVV10 without spin, by our plane-wave PAW DFT code. That relaxed the cell's atoms again at its volume, to 0.003 eV/Å, and found its force constants by perturbation theory, at 300 eV and Γ. They were interpolated to 4×4×4 wavevectors. The long-ranged forces of the Born charges are left out in this cell, where the filled and empty levels at that k-point, which may be a defect's, lie within 0.5 eV, and the levels there are smeared by 0.05 eV. A mode's diffusivity sums its couplings to the others by the heat flux, and we gave that sum's delta function a Gaussian's standard deviation of 0.36 meV, which is four spacings of the lower half of the modes. The modes have Bose–Einstein statistics, and the structure is frozen at every temperature. Anharmonicity, the long free paths of sound waves, any electrons' heat and a film's interfaces are left out.", "known_error": "It usually reads low, and it failed its check on changes. For about 35 chalcogenide glasses and films at room temperature, it gave a median of about 0.75 of the measured value, and 0.6 to 1.15 for eight in ten. Most bulk selenides read about 0.7, as did Ge₂Sb₂Te₅, the best-measured film, while one laboratory's films and two Te-rich glasses mostly read high. It followed the changes among bulk Ge–Ga–Se glasses, but among like tellurides it did worse than assuming none. Other temperatures are unchecked, and many such glasses soften or crystallise below 600 K.", "at_300_k_w_per_m_k": 0.181, "along_x_y_and_z_at_300_k_w_per_m_k": [0.161, 0.2, 0.183], "by_temperature_w_per_m_k": {"100 K": 0.165, "150 K": 0.175, "200 K": 0.178, "250 K": 0.18, "300 K": 0.181, "400 K": 0.182, "500 K": 0.183, "600 K": 0.183}}, "run_times": ["r²SCAN+rVV10 relaxation, perturbation theory and Allen–Feldman sums in our DFT code (100 atoms): 1,032 s on 16 vCPUs (AMD EPYC)."]}